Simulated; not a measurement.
{"formula": "VMoNi6", "space_group": "Pmm2", "property": "relaxed structure and formation energy", "method": {"name": "r²SCAN", "program": "dft", "known_error": "On alloys and other crystals with few anions or none in our tests, it missed measured formation enthalpies by 0.05 eV per atom and volumes by 1.5% on average. Its competing phases and elements may have used one too. Put on one zero, their energies agreed within 0.13 meV per atom in nine of ten, but about one magnetic run in fifty ended in another state."}, "notes": ["A learned potential took the relaxation's first steps, and DFT finished it. No distortion of lower symmetry was looked for, except any that an order of spins or orbitals brings, so the crystal may be unstable against one.", "The hull is built from a list of measured and predicted phases of these elements, in the same method. Most of those were relaxed by a learned potential and then loosely by DFT, which in a few left the potential's cell as it was.", "In our tests the cohesive energies of 22 transition metals missed by 0.4 eV per atom on average, and a compound carries its elements' errors in proportion.", "The states at the Fermi level are averaged over about 0.1 eV.", "A label such as Ni1 counts that element's sites, in the structure's order.", "The formation energy is relative to bcc V, bcc Mo and ferromagnetic fcc Ni.", "Our list of phases has no other structure of this formula, so none was compared."], "structure": {"cell": {"a": 4.137, "b": 4.947, "c": 4.383}, "sites": [["V", "1a", 0, 0, 0], ["Mo", "1d", 0.5, 0.5, 0.3057], ["Ni", "1b", 0, 0.5, 0.9825], ["Ni", "1c", 0.5, 0, 0.3161], ["Ni", "2g", 0, 0.2476, 0.4919], ["Ni", "2h", 0.5, 0.2466, 0.812]], "relaxed_in": "r²SCAN", "before_relaxation": {"source": "a guess, made by putting other elements into another crystal's structure, and relaxing or resizing it with learned potentials", "space_group": "Pmm2", "cell": {"a": 4.132, "b": 4.948, "c": 4.39}, "sites": [["V", "1a", 0, 0, 0], ["Mo", "1d", 0.5, 0.5, 0.3085], ["Ni", "1b", 0, 0.5, 0.9835], ["Ni", "1c", 0.5, 0, 0.3178], ["Ni", "2g", 0, 0.2479, 0.492], ["Ni", "2h", 0.5, 0.2469, 0.8145]]}}, "values": {"formation_energy_eV_per_atom": -0.134, "energy_above_hull_meV_per_atom": 5, "cohesive_energy_eV_per_atom": 4.91, "band_gap_eV": 0.0, "states_at_fermi_level_per_eV_per_atom": 0.75, "unenhanced_sommerfeld_coefficient_mJ_per_K2_per_mol_of_atoms": 1.76, "density_g_per_cm3": 9.24, "volume_Å3_per_atom": 11.22, "magnetic_order": "none", "dimensions_of_bonding": 3, "is_polar": true, "nearest_neighbours_Å": {"Ni–Ni": 2.44, "Mo–Ni": 2.47, "V–Ni": 2.47}, "neighbours": {"V": "12 Ni at 2.47 to 2.54 Å [anticuboctahedron]", "Mo": "12 Ni at 2.47 to 2.55 Å [anticuboctahedron]", "Ni1": "2 V at 2.47 Å, 8 Ni (2 at 2.49, 4 at 2.53 and 2 at 2.56 Å) and 2 Mo at 2.51 Å [anticuboctahedron]", "Ni2": "2 Mo at 2.47 Å, 2 V at 2.49 Å and 8 Ni (2 at 2.49 and 6 at 2.52 Å) [anticuboctahedron]", "Ni3": "8 Ni at 2.45 to 2.56 Å, 2 V at 2.48 and 2.54 Å and 2 Mo at 2.55 Å [anticuboctahedron]", "Ni4": "8 Ni at 2.44 to 2.53 Å, 2 Mo at 2.50 and 2.55 Å and 2 V at 2.54 Å [anticuboctahedron]"}, "shortest_distances_of_other_pairs_Å": {"V–Mo": 3.49}, "lowest_mixture_of_other_formulas": [{"formula": "MoNi3", "space_group": "Pmmn", "share_of_atoms": 0.5, "formation_energy_eV_per_atom": -0.054, "structure_is_from": "the Materials Project"}, {"formula": "VNi3", "space_group": "I4/mmm", "share_of_atoms": 0.5, "formation_energy_eV_per_atom": -0.223, "structure_is_from": "the Materials Project"}], "energy_above_that_mixture_meV_per_atom": 5}, "notes_on_the_results": {"notes": ["The relaxed crystal is itself among the listed phases, one built by analogy with a form of TaMoNi₆.", "No lower state came from starting with parallel or opposed spins."]}, "run_times": {"relaxation_and_ground_state": ["The learned potential PET-OMat, first guess at the structure, which DFT may not use (8 atoms): 11 s on 4 vCPUs (AMD EPYC).", "r²SCAN single point, 8 runs (8 atoms): from 14 s (360 k-points, light settings) to 37 s (1,008 k-points) on 4 vCPUs (AMD EPYC), summing to 3.2 min.", "r²SCAN single point, 4 runs (16 atoms, spin-polarised, light settings): from 22 s (192 k-points) to 25 s (196 k-points) on 16 vCPUs (AMD EPYC), summing to 96 s.", "r²SCAN relaxation (8 atoms, 420 k-points, 5 steps): 8 s on 16 vCPUs (AMD EPYC).", "r²SCAN single point with band energies (8 atoms, 490 k-points, bands at 408 k-points): 15 s on 16 vCPUs (AMD EPYC).", "Together these used 45 vCPU-minutes."]}}